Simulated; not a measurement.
{"material": "amorphous Si₇₅B₂₅ oxynitride with 14% N", "family": "silicate glasses and oxynitrides", "design": {"base": "Si", "second": "B", "second_percent": 25, "third": null, "third_percent": 0, "fourth": null, "fourth_percent": 0, "nitrogen": 14}, "nominal_atomic_percent": {"B": 9.08, "N": 8.91, "O": 54.75, "Si": 27.25}, "method": "One cell of this glass, which learned potentials quenched from the melt and DFT then relaxed. One cell's values scatter about the glass's. Springs kept the hot anions from pairing. So fast a quench leaves more disorder than a real glass has, and the composition may really crystallise or unmix. VASP then calculated the cells in r²SCAN+rVV10 at one k-point, without spin. A cell counts as relaxed if no force is over 0.15 eV/Å. A learned potential proposes how the ions follow a strain or a field, and directions in which it slides are pinned. That can leave one cell's modulus a fifth too high. The moduli are Voigt's averages, an upper bound. Neighbours are counted within 1.32 times the cation's usual distance to its three nearest anions, and their means are over the cations. The mean bond length averages each kind of bond's median. The formation energy is from the elements' crystals and molecules, whose runs had their own cutoff and k-meshes, with no correction. The electrons' responses are plain r²SCAN's. The spectrum is of independent electrons on a finer mesh, with the empty bands raised by HSE06's shift. Tauc's line is fitted where α is 30,000 to 200,000 per cm, and no gap is given where it ends well below the cells' lowest transitions. The index is at 633 nm, from ε∞ in a finite field, with that spectrum's dispersion.", "check_against_measurements": {"summary": "Against measurements on dense films and bulk glasses of oxides and oxynitrides, this method's mean error, and its root-mean-square error in a change, were: density 1% low and 5% (45 cases); Young's modulus 18% low and 21% (29 cases); index 1% high and 3% (34 cases); dielectric constant κ 3% low and 37% (76 cases); Tauc gap 13% low and 23% (31 cases, and 1 with no value). Over amorphous materials of all sorts, they were 1% high and 2% for 50 bond lengths, and 1% high and 13% for 53 coordination numbers. No formation energy or thermal conductivity was compared.", "properties": {"density": {"bar": "met", "least_change_taken_as_resolved": "12%"}, "Young's modulus": {"bar": "missed, with an error in a change of 21% (23% among films), against a bar of 11% and 64% for predicting no change", "least_change_taken_as_resolved": "26%"}, "refractive index": {"bar": "missed, with an error in a change of 4.1% among films, against a bar of 3.5% and 19% for predicting no change", "least_change_taken_as_resolved": "7%"}, "dielectric constant κ": {"bar": "missed, with an error in a change of 37% (45% among films), against a bar of 15% and 90% for predicting no change", "least_change_taken_as_resolved": "45%"}, "Tauc gap": {"bar": "missed, with an error in a change of 23%, against a bar of 9% and 39% for predicting no change", "least_change_taken_as_resolved": "26%"}, "mean bond length": {"bar": "missed, with an error in a change of 2.7% among films, against a bar of 2% and 22% for predicting no change", "least_change_taken_as_resolved": "4%"}, "mean coordination number": {"bar": "missed, with an error in a change of 13% (15% among films), against a bar of 10% and 69% for predicting no change", "least_change_taken_as_resolved": "17%"}}}, "caution": "Some of these results are doubtful; see the notes after them.", "atoms_in_the_cell": {"B": 9, "N": 9, "O": 56, "Si": 28}, "density_g_per_cm3": 2.233, "youngs_modulus_gpa": 67.902, "mean_coordination": 3.73, "mean_bond_length_angstrom": 1.592, "formation_energy_ev_per_atom": -2.563, "static_dielectric_constant": 4.074, "refractive_index": 1.526, "tauc_gap_ev": 6.085, "bulk_modulus_gpa": 43.965, "shear_modulus_gpa": 27.323, "electronic_dielectric_constant": 2.297, "hse06_gap_between_levels_at_gamma_ev": 5.843, "failures": [], "structure_from_the_learned_potential": {"cubic_cell_side_angstrom": 11.241, "positions_angstrom": {"B": [[4.179, 3.018, 0.031], [4.303, 0.588, 10.585], [8.761, 7.012, 2.78], [2.215, 2.068, 10.427], [11.015, 8.201, 8.716], [7.401, 8.942, 10.922], [4.338, 6.761, 8.251], [9.146, 2.84, 10.0], [5.075, 6.989, 6.542]], "N": [[6.774, 9.201, 0.981], [3.58, 1.831, 10.921], [2.731, 8.023, 3.678], [4.836, 8.106, 2.518], [4.677, 4.166, 0.216], [9.631, 5.818, 2.979], [5.071, 7.926, 7.734], [7.097, 1.83, 6.694], [4.732, 5.783, 7.236]], "O": [[5.046, 7.141, 5.198], [9.261, 2.095, 5.061], [0.232, 1.471, 3.747], [9.49, 8.85, 5.765], [2.249, 8.396, 0.871], [5.026, 2.681, 3.377], [3.409, 6.152, 1.51], [7.395, 7.04, 2.778], [5.605, 11.028, 2.776], [2.566, 2.807, 4.083], [1.805, 10.278, 10.318], [0.792, 5.589, 2.739], [3.96, 11.199, 9.42], [1.116, 5.072, 9.702], [11.058, 9.465, 0.628], [5.904, 6.626, 0.632], [8.718, 8.525, 10.928], [6.811, 11.08, 5.098], [6.097, 10.512, 7.609], [10.66, 6.947, 0.626], [5.602, 5.029, 2.619], [0.19, 9.045, 4.015], [9.273, 1.866, 2.473], [3.191, 3.976, 8.357], [1.563, 8.085, 6.098], [9.325, 8.222, 2.341], [7.545, 0.485, 1.094], [8.588, 10.865, 7.138], [5.195, 0.067, 0.193], [5.762, 3.561, 8.24], [7.727, 8.422, 7.581], [10.346, 3.363, 9.591], [10.818, 4.461, 0.659], [7.069, 3.025, 1.723], [2.159, 10.396, 5.035], [1.667, 5.64, 7.15], [4.351, 3.355, 5.953], [0.641, 8.113, 9.772], [8.056, 2.782, 9.194], [10.166, 9.25, 8.467], [1.408, 1.66, 6.023], [1.731, 1.395, 9.358], [11.077, 6.318, 5.312], [1.992, 10.779, 7.597], [0.185, 3.89, 4.646], [9.034, 2.355, 0.012], [4.724, 9.615, 4.838], [3.273, 6.565, 9.087], [11.095, 10.798, 6.019], [10.968, 7.179, 7.806], [6.633, 9.079, 9.806], [4.34, 0.891, 4.96], [8.091, 4.014, 6.76], [1.433, 2.947, 11.078], [9.539, 10.918, 3.931], [7.237, 3.595, 4.307]], "Si": [[9.041, 9.309, 7.269], [4.501, 4.112, 7.377], [2.363, 11.164, 9.096], [6.297, 7.757, 1.756], [6.245, 10.794, 1.309], [7.12, 0.144, 6.673], [6.275, 3.621, 3.002], [4.41, 8.209, 4.147], [5.362, 11.01, 4.378], [0.7, 6.799, 6.584], [3.184, 7.679, 2.022], [1.669, 8.876, 4.661], [10.35, 9.893, 4.878], [7.249, 3.082, 7.848], [4.051, 2.454, 4.634], [1.159, 9.011, 11.046], [2.282, 5.31, 8.619], [10.794, 5.716, 1.658], [1.39, 0.033, 6.173], [11.017, 5.364, 4.033], [6.323, 8.991, 8.202], [9.87, 1.26, 3.809], [7.944, 2.873, 5.57], [1.082, 2.52, 4.645], [8.189, 1.941, 1.306], [0.285, 3.959, 10.543], [9.884, 8.371, 0.832], [4.877, 5.466, 1.207]]}}, "structure_relaxed_by_dft": {"cubic_cell_side_angstrom": 11.232, "positions_angstrom": {"B": [[4.198, 3.034, 0.018], [4.316, 0.608, 10.57], [8.751, 7.004, 2.796], [2.224, 2.08, 10.418], [10.993, 8.195, 8.713], [7.379, 8.938, 10.917], [4.34, 6.755, 8.257], [9.141, 2.83, 9.979], [5.084, 6.968, 6.545]], "N": [[6.749, 9.191, 0.985], [3.592, 1.849, 10.899], [2.725, 7.998, 3.687], [4.828, 8.076, 2.527], [4.705, 4.193, 0.141], [9.634, 5.815, 2.987], [5.073, 7.916, 7.735], [7.083, 1.836, 6.674], [4.722, 5.769, 7.238]], "O": [[5.058, 7.117, 5.198], [9.262, 2.094, 5.061], [0.242, 1.46, 3.745], [9.47, 8.844, 5.749], [2.234, 8.385, 0.887], [5.033, 2.669, 3.381], [3.409, 6.143, 1.484], [7.386, 7.031, 2.79], [5.571, 11.01, 2.768], [2.568, 2.796, 4.077], [1.815, 10.258, 10.312], [0.807, 5.586, 2.736], [3.962, 11.195, 9.41], [1.106, 5.086, 9.702], [11.04, 9.47, 0.634], [5.911, 6.623, 0.625], [8.697, 8.511, 10.932], [6.804, 11.071, 5.077], [6.085, 10.514, 7.595], [10.643, 6.949, 0.635], [5.592, 5.013, 2.596], [0.19, 9.036, 4.001], [9.278, 1.887, 2.471], [3.177, 3.967, 8.36], [1.551, 8.092, 6.107], [9.311, 8.219, 2.354], [7.566, 0.463, 1.125], [8.576, 10.865, 7.12], [5.228, 0.107, 0.179], [5.751, 3.552, 8.239], [7.709, 8.423, 7.571], [10.34, 3.366, 9.579], [10.796, 4.461, 0.66], [7.063, 3.01, 1.708], [2.157, 10.39, 5.024], [1.678, 5.648, 7.151], [4.34, 3.34, 5.957], [0.624, 8.107, 9.772], [8.049, 2.776, 9.173], [10.149, 9.247, 8.451], [1.406, 1.659, 6.027], [1.73, 1.391, 9.36], [11.079, 6.312, 5.309], [1.986, 10.761, 7.595], [0.192, 3.884, 4.645], [9.023, 2.336, 11.231], [4.72, 9.588, 4.842], [3.277, 6.554, 9.098], [11.083, 10.784, 6.006], [10.946, 7.17, 7.802], [6.62, 9.093, 9.798], [4.33, 0.88, 4.962], [8.076, 4.022, 6.75], [1.439, 2.96, 11.07], [9.525, 10.911, 3.915], [7.242, 3.597, 4.29]], "Si": [[9.024, 9.307, 7.255], [4.488, 4.103, 7.379], [2.363, 11.152, 9.092], [6.292, 7.743, 1.765], [6.241, 10.787, 1.31], [7.106, 0.153, 6.654], [6.274, 3.613, 2.987], [4.405, 8.179, 4.156], [5.346, 10.987, 4.373], [0.697, 6.796, 6.586], [3.176, 7.658, 2.03], [1.665, 8.865, 4.661], [10.335, 9.881, 4.861], [7.237, 3.081, 7.836], [4.051, 2.444, 4.634], [1.151, 9.003, 11.046], [2.279, 5.309, 8.626], [10.789, 5.713, 1.661], [1.39, 0.028, 6.171], [11.014, 5.357, 4.03], [6.307, 8.997, 8.198], [9.865, 1.263, 3.802], [7.942, 2.878, 5.559], [1.085, 2.514, 4.644], [8.194, 1.931, 1.301], [0.283, 3.963, 10.538], [9.867, 8.373, 0.843], [4.877, 5.458, 1.18]]}}, "notes_on_the_results": {"known_limit": "Over the 6 cells of amorphous Si₇₅B₂₅ oxynitride with 14% N, 8 of the 54 B atoms have only two neighbours. The learned potential's fast quench often leaves such atoms, so boron's coordination here, and the properties that depend on it, needn't be a real glass's."}, "run_times": ["melt and quench on the learned potential PET-MAD-S 1.6 (with VASP's single points, to correct its pressure), 6 runs (99 to 102 atoms): 5,478 to 5,913 s each on 4 vCPUs (AMD EPYC).", "r²SCAN+rVV10 relaxation in VASP, 6 runs (99 to 102 atoms): 281 to 654 s each on 16 vCPUs (AMD EPYC).", "r²SCAN response to a field in VASP, 4 runs (99 to 102 atoms): 683 to 1,473 s each on 16 vCPUs (AMD EPYC, Intel Xeon).", "r²SCAN response to a field in VASP (again, by damped steps, as the Born charges had missed their sum rule), 2 runs (99 atoms): 1,956 to 2,335 s each on 16 vCPUs (AMD EPYC).", "r²SCAN+rVV10 force constants in VASP, 4 runs (99 to 102 atoms): 426 to 691 s each on 16 vCPUs (AMD EPYC).", "r²SCAN+rVV10 elastic constants in VASP, 6 runs (99 to 102 atoms): 661 to 1,017 s each on 16 vCPUs (AMD EPYC, Intel Xeon).", "HSE06 levels in VASP, 4 runs (99 to 102 atoms): 121 to 148 s each on 16 vCPUs (AMD EPYC, Intel Xeon).", "r²SCAN optical spectrum in VASP, 4 runs (99 to 102 atoms): 309 to 714 s each on 16 vCPUs (AMD EPYC, Intel Xeon)."]}